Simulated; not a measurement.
{"formula": "RbYBeTe3", "space_group": "Cmcm", "property": "relaxed structure and formation energy", "method": {"name": "r²SCAN+rVV10", "program": "dft"}, "notes": ["A learned potential took the relaxation's first steps, and DFT finished it. No distortion of lower symmetry was looked for, except any that an order of spins or orbitals brings, so the crystal may be unstable against one.", "The values with spin–orbit coupling rest on a further run, with no atom moved. All the others leave it out.", "The hull is built from a list of measured and predicted phases of these elements, in the same method. Most of those were relaxed by a learned potential and then loosely by DFT, which in a few left the potential's cell as it was.", "In our tests the cohesive energies of 22 transition metals missed by 0.4 eV per atom on average, and a compound carries its elements' errors in proportion.", "A label such as Te1 counts that element's sites, in the structure's order.", "The formation energy is relative to bcc Rb, hcp Y (ferromagnetic in r²SCAN+rVV10, unlike the real metal; the moments lower that metal by about 40 meV per Y atom), hcp Be and trigonal Te.", "Our list of phases has no other structure of this formula, so none was compared.", "The gap in r²SCAN+rVV10 is typically 20 to 30% too narrow, by our tests.", "With spin–orbit coupling a gap in r²SCAN+rVV10 is usually too narrow, so it needn't be nearer the real one than the gap without."], "structure": {"cell": {"a": 4.282, "b": 15.957, "c": 11.548}, "sites": [["Rb", "4c", 0, 0.2587, 0.25], ["Y", "4a", 0, 0, 0], ["Be", "4c", 0, 0.5402, 0.25], ["Te", "4c", 0, 0.9431, 0.25], ["Te", "8f", 0, 0.3741, 0.5722]], "relaxed_in": "r²SCAN+rVV10", "before_relaxation": {"source": "a calculated one from the Open Quantum Materials Database", "space_group": "Cmcm", "cell": {"a": 4.291, "b": 16.5, "c": 11.655}, "sites": [["Rb", "4c", 0, 0.2583, 0.25], ["Y", "4a", 0, 0, 0], ["Be", "4c", 0, 0.5366, 0.25], ["Te", "4c", 0, 0.9431, 0.25], ["Te", "8f", 0, 0.3782, 0.5751]]}}, "values": {"formation_energy_eV_per_atom": -1.22, "energy_above_hull_meV_per_atom": 40, "cohesive_energy_eV_per_atom": 3.98, "band_gap_eV": 1.61, "gap_is_direct": false, "least_direct_gap_eV": 1.75, "density_g_per_cm3": 4.77, "volume_Å3_per_atom": 32.88, "magnetic_order": "none", "formation_energy_with_spin_orbit_eV_per_atom": -1.211, "band_gap_with_spin_orbit_eV": 1.42, "least_direct_gap_with_spin_orbit_eV": 1.54, "dimensions_of_bonding": 3, "is_polar": false, "nearest_neighbours_Å": {"Be–Te": 2.47, "Y–Te": 3.03, "Rb–Te": 3.64}, "neighbours": {"Rb": "8 Te (2 at 3.64, 4 at 3.65 and 2 at 4.15 Å) and 2 Be at 4.09 Å", "Y": "6 Te (2 at 3.03 and 4 at 3.05 Å) [YTe₆ octahedron, angles 86 to 94°]", "Be": "4 Te (2 at 2.47 and 2 at 2.64 Å) [BeTe₄ tetrahedron]", "Te1": "2 Be at 2.64 Å (108° apart), 2 Y at 3.03 Å and 2 Rb at 3.64 Å", "Te2": "1 Be at 2.47 Å, 2 Y at 3.05 Å and 3 Rb (2 at 3.65 and 1 at 4.15 Å)"}, "shortest_distances_of_other_pairs_Å": {"Y–Be": 3.65}, "lowest_mixture_of_other_formulas": [{"formula": "RbYTe2", "space_group": "R-3m", "share_of_atoms": 0.667, "formation_energy_eV_per_atom": -1.66, "structure_is_by_analogy": true}, {"formula": "BeTe", "space_group": "F-43m", "share_of_atoms": 0.333, "formation_energy_eV_per_atom": -0.461, "structure_is_from": "the Materials Project"}], "energy_above_that_mixture_meV_per_atom": 40}, "notes_on_the_results": {"notes": ["Through its 6 Te, Y shares edges with 2 Y and 4 Be, and corners with 2 Y (Y–Te–Y 145°). Through its 4 Te, Be shares edges with 4 Y, and corners with 2 Be (Be–Te–Be 108°). That count leaves out Rb.", "No moments survive from a start with parallel spins.", "The band gap is indirect, from Γ to the zone-boundary point k = (0, 1, 0). The least direct gap lies at the zone-boundary point k = (0, 1, 0). Here k is in the reciprocal axes of the conventional cell."], "on_the_method": {"known_error": "On compounds with a large volume per atom in our tests, it missed measured formation enthalpies by 0.06 eV per atom and volumes by 1.7% on average. Its competing phases and elements may have used any of our builds. Put on one zero, their energies agreed within 0.13 meV per atom in nine of ten, but about one magnetic run in fifty ended in another state."}}, "run_times": {"relaxation_and_ground_state": ["The learned potential PET-MAD, first guess at the structure, which DFT may not use (12 atoms): 23 s on 4 vCPUs (Intel Xeon).", "r²SCAN+rVV10 single point, 3 runs (12 atoms): from 15 s (20 k-points) to 30 s (120 k-points) on 4 vCPUs (Intel Xeon), summing to 69 s.", "r²SCAN+rVV10 relaxation (12 atoms, 24 k-points, 6 steps): 38 s on 4 vCPUs (Intel Xeon).", "r²SCAN+rVV10 single point with band energies (12 atoms, 24 k-points, bands at 49 k-points): 13 s on 16 vCPUs (Intel Xeon).", "r²SCAN+rVV10 single point with band energies (12 atoms, 24 k-points, bands at 8 k-points): 16 s on 4 vCPUs (Intel Xeon).", "r²SCAN+rVV10+SOC single point with band energies, 2 runs (12 atoms, 20 k-points): 7 s (with a search for the band edges over many further k-points) and 12 s (bands at 9 k-points) on 16 vCPUs.", "Together these used 18 vCPU-minutes."]}}